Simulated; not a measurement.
{"material": "amorphous Al₂O₃", "defect": "Cr in place of Al", "method": "These results are calculated by density functional theory, in the hybrid HSE06 unless a key names another functional. The film is modelled by 6 periodic cells, with no surface, which were chosen from 8 for a low energy and a wide gap. First the learned potential PET-MAD-S 1.6 quenched them from the melt at about 60 K/ps, with springs to keep hot anions from pairing. r²SCAN then aged each by keeping whichever of over 100 local disturbances lowered it, and r²SCAN+rVV10 relaxed it to zero stress. Plain r²SCAN then relaxed its atoms once more. Each site is a random Al atom of a cell. The film only relaxes about the defect, and isn't melted or annealed with it, so an impurity that was there during growth may be bonded otherwise. Our plane-wave PAW DFT code relaxed each charge at fixed volume and spin, first in r²SCAN (500 eV) from distorted starts and from the neighbouring charges' structures, and then in HSE06 (450 eV) from the best of those, at the k-point (¼, ¼, ¼), with Γ too for the band edges. Spin–orbit coupling and zero-point motion are left out. Charged cells have Kumagai and Oba's correction, and vertical levels that of Gake et al., both in our own code, with the film's dielectric constants from perturbation theory in r²SCAN, at Γ in one to three of its cells.", "known_error": "In our tests, mostly on vacancies, H and main-group guests in oxides and nitrides, a site's thermodynamic level in HSE06 moved by 0.05 eV in VASP at the same structures (root mean square), by 0.2 in a cell four times as large, and by 0.2 with 60% more starts, which moved a mean of six sites by 0.1. Most hardly moved, and a few by 1 eV or more. Those starts moved HSE06's vertical levels by 0.4 eV, and formation energies in both HSE06 and r²SCAN by 0.2, apart from two sites in Si₃N₄. Where we compared them, HSE06's gaps of such cells lay from about 1.5 eV under measured ones (SiO₂ and AlN) to about 1 over (Nb₂O₅), so whether a level near an edge is in a real film's gap isn't settled.", "check_against_measurements": "In HSE06, eleven vertical levels in amorphous oxides were 0.9 eV from measured absorption, photoemission and detrapping energies (root mean square), which misses our bar of 0.6, though an absorption also has the attraction that these leave out. The error in a change was 1.2 eV, against 2.1 for predicting none. HSE06's thermodynamic levels in two silicate glasses failed against redox potentials in melts: under 80% of pairs were in order, and changes were worse than predicting none. A melt compensates each charge and these cells don't, and the errors follow the defect's charge, by about 1 eV for each unit.", "definitions": "A level is the Fermi level at which two relaxed charges are equal in energy, whatever barrier lies between them. A vertical level keeps the atoms of its first charge, and has no attraction between electron and hole. Each method's edges are its own highest filled and lowest empty levels of the same cell with nothing added. They can be tail states, and they and the film's own traps can lie on the miscoordinated atoms that a fast quench leaves. U is the level at which a charge gains an electron less that at which it loses one. It is given only at sites where every carrier is on or beside the defect, and the spin on the Cr changes in both steps with no bond between anions made or broken, so its mean needn't be the difference of the mean levels. A carrier counts as spread if under about half of it lies in a sphere of 15 atoms' volume. So small a cell can't hold a shallow, hydrogen-like state. A state with no unpaired electron is spin-restricted. Each method has its own state of each charge, which is the lowest that it found, except that one with a spread carrier has to be 0.7 eV lower to count, and one with a carrier trapped elsewhere 0.5 eV. Charges that weren't tried can be lower, as the film itself can trap further carriers. A bond is any contact within 0.45 Å of the covalent radii's sum that no third atom bridges at over 80°. Formation energies have the Fermi level at the method's own valence edge, and exchange atoms with bcc Cr and fcc Al. They leave out what the glass itself gained, where undoing the defect shows a gain. If the Cr held all the change, its formal valence would be the charge plus 3. An atom's spin or share is that in its Voronoi cell.", "charges_tried": ["+3", "+2", "+1", "0", "−1"], "site": "4 of 6", "place_angstrom": [2.8, 9.81, 0.2], "bonds_of_the_Al_that_was_there_in_r2scan": "O at 1.80, O at 1.81, O at 1.83, O at 1.84 Å", "the_host_cells_atoms_by_number_of_bonds_in_r2scan": {"Al": {"4": 21, "5": 19, "6": 4}, "O": {"2": 3, "3": 55, "4": 8}}, "structure_before_relaxing_made_from_the_r2scan_host": {"lattice_angstrom": [[10.424, -0.027, -0.093], [-0.027, 10.313, 0.183], [-0.093, 0.183, 10.787]], "positions_angstrom": {"Al1": [9.85, 7.89, 7.23], "Al2": [8.38, 10.27, 3.46], "Al3": [8.18, 6.14, 5.24], "Al4": [0.93, 5.05, 7.98], "Al5": [5.69, 5.9, 3.45], "Al6": [1.79, 2.8, 6.66], "Al7": [2.08, 7.62, 9.2], "Al8": [0.08, 8.21, 1.06], "Al9": [9.79, 3.28, 1.02], "Al10": [8.71, 2.98, 4.95], "Al11": [10.12, 2.55, 9.22], "Al12": [8.47, 6.77, 2.45], "Al13": [10.08, 0.54, 0.66], "Al14": [3.24, 4.98, 10.33], "Al15": [7.33, 9.26, 1.21], "Al16": [2.07, 2.69, 1.3], "Al17": [3.7, 8.1, 3.71], "Al18": [0.57, 10.31, 8.27], "Al19": [4.55, 8.71, 7.82], "Al20": [1.11, 3.77, 4.0], "Al21": [7.0, 4.53, 1.14], "Al22": [7.27, 2.22, 7.83], "Al23": [0.56, 6.94, 4.16], "Al24": [3.09, 0.66, 7.78], "Al25": [1.94, 8.87, 6.0], "Al26": [5.42, 0.74, 9.89], "Al27": [8.32, 0.25, 6.35], "Al28": [4.83, 7.76, 10.85], "Al29": [5.78, 5.76, 9.36], "Al30": [1.36, 9.85, 2.83], "Al31": [8.49, 5.01, 8.98], "Al32": [4.83, 2.98, 2.82], "Al33": [5.96, 4.3, 5.68], "Al34": [7.58, 2.14, 2.01], "Al35": [8.29, 9.9, 9.42], "Al36": [4.92, 10.07, 2.38], "Al37": [0.58, 5.84, 0.12], "Al38": [6.44, 8.54, 5.09], "Al39": [7.16, 7.53, 7.83], "Al40": [3.32, 6.19, 6.44], "Al41": [2.79, 5.4, 2.52], "Al42": [4.75, 3.17, 8.2], "Al43": [2.83, 1.24, 3.98], "O44": [5.56, 4.17, 3.92], "O45": [1.97, 10.01, 4.57], "O46": [4.52, 1.31, 3.33], "O47": [7.72, 4.46, 5.35], "O48": [6.88, 5.97, 2.14], "O49": [10.33, 3.52, 5.09], "O50": [4.58, 10.24, 8.76], "O51": [5.96, 8.41, 6.79], "O52": [3.22, 9.2, 2.4], "O53": [8.24, 1.85, 3.64], "O54": [3.39, 2.39, 7.51], "O55": [9.81, 0.73, 9.14], "O56": [4.82, 5.53, 5.99], "O57": [9.09, 9.28, 0.43], "O58": [5.7, 8.5, 1.32], "O59": [8.51, 8.28, 8.72], "O60": [3.24, 8.37, 10.4], "O61": [0.69, 3.5, 2.28], "O62": [7.19, 5.14, 10.3], "O63": [3.4, 7.29, 7.88], "O64": [0.7, 7.7, 10.39], "O65": [2.95, 3.34, 10.73], "O66": [8.33, 1.98, 6.3], "O67": [3.35, 9.64, 6.79], "O68": [8.52, 3.22, 8.68], "O69": [0.81, 8.07, 2.81], "O70": [9.85, 5.92, 7.98], "O71": [3.28, 3.71, 2.51], "O72": [7.43, 0.41, 7.87], "O73": [9.67, 6.57, 1.18], "O74": [8.33, 7.39, 6.39], "O75": [7.07, 5.76, 8.03], "O76": [0.75, 3.31, 8.11], "O77": [4.43, 4.73, 8.86], "O78": [4.77, 5.8, 0.14], "O79": [2.07, 4.93, 6.65], "O80": [6.86, 10.19, 10.44], "O81": [9.73, 9.74, 6.96], "O82": [2.08, 0.24, 9.22], "O83": [9.32, 6.28, 3.92], "O84": [8.41, 3.87, 1.92], "O85": [2.13, 5.55, 0.95], "O86": [8.74, 1.76, 0.73], "O87": [8.11, 8.49, 2.66], "O88": [1.13, 9.77, 0.95], "O89": [5.97, 3.09, 6.9], "O90": [7.7, 9.79, 5.05], "O91": [1.84, 5.76, 9.33], "O92": [1.09, 8.53, 7.98], "O93": [2.3, 2.68, 4.87], "O94": [6.9, 0.36, 2.12], "O95": [0.58, 2.12, 0.19], "O96": [2.08, 1.26, 2.37], "O97": [9.89, 4.59, 10.34], "O98": [0.5, 7.74, 5.73], "O99": [5.18, 9.02, 3.98], "O100": [2.96, 7.53, 5.2], "O101": [1.43, 1.04, 6.93], "O102": [5.89, 2.27, 9.2], "O103": [5.72, 7.63, 9.23], "O104": [1.58, 5.5, 3.81], "O105": [10.02, 0.15, 2.51], "O106": [4.37, 0.39, 0.47], "O107": [6.69, 6.85, 4.54], "O108": [6.06, 3.04, 1.57], "O109": [4.11, 6.49, 2.99], "Cr110": [2.8, 9.81, 0.2]}}, "gap_in_hse06_ev": 5.44, "gap_in_r2scan_ev": 4.34, "levels": [{"charges": "+3/+2", "above_valence_edge_in_hse06_ev": -0.34, "below_conduction_edge_in_hse06_ev": 5.77, "above_valence_edge_in_r2scan_ev": -1.16, "notes_on_hse06": ["Here it lies below the valence edge, so charge +3 is at best metastable.", "Here a carrier lies mainly on the film's atoms beyond the defect's first neighbours at charge +3 and +2, in a trap that the film has anyway or that the defect made."]}, {"charges": "+2/+1", "above_valence_edge_in_hse06_ev": 0.16, "below_conduction_edge_in_hse06_ev": 5.28, "above_valence_edge_in_r2scan_ev": -0.75, "notes_on_hse06": ["Here a carrier lies mainly on the film's atoms beyond the defect's first neighbours at charge +2, in a trap that the film has anyway or that the defect made."]}, {"charges": "+1/0", "above_valence_edge_in_hse06_ev": 1.12, "below_conduction_edge_in_hse06_ev": 4.32, "above_valence_edge_in_r2scan_ev": 0.69}, {"charges": "0/−1", "above_valence_edge_in_hse06_ev": 3.87, "below_conduction_edge_in_hse06_ev": 1.56, "above_valence_edge_in_r2scan_ev": 3.33}], "vertical_levels": [{"from_charge": "+1", "to_charge": "0", "above_valence_edge_in_hse06_ev": 2.6, "below_conduction_edge_in_hse06_ev": 2.84}, {"from_charge": "0", "to_charge": "+1", "above_valence_edge_in_hse06_ev": -0.23, "below_conduction_edge_in_hse06_ev": 5.67, "notes_on_hse06": ["Here it lies within the valence band."]}, {"from_charge": "0", "to_charge": "−1", "above_valence_edge_in_hse06_ev": 5.34, "below_conduction_edge_in_hse06_ev": 0.1}, {"from_charge": "−1", "to_charge": "0", "above_valence_edge_in_hse06_ev": 2.37, "below_conduction_edge_in_hse06_ev": 3.06}], "u_by_charge_in_hse06_ev": {"0": 2.76}, "states_in_hse06": [{"charge": "+3", "unpaired_electrons": 2, "carriers": "some trapped elsewhere in the film", "formation_energy_in_r2scan_ev": 4.01, "correction_included_in_hse06_ev": 2.07, "bonds_of_the_added_Cr": "O at 1.79, O at 1.80, O at 1.84, O at 1.87, O at 2.09 Å", "atoms_with_most_spin": [{"atom": "Cr110", "spin": 1.96}, {"atom": "O65", "spin": 0.83, "from_the_added_atom_angstrom": 3.7, "bonds": "Al at 1.82, Al at 1.84 Å"}, {"atom": "O59", "spin": -0.57, "from_the_added_atom_angstrom": 5.5, "bonds": "Al at 1.82, Al at 1.85, Al at 2.27 Å"}, {"atom": "O81", "spin": -0.41, "from_the_added_atom_angstrom": 5.3, "bonds": "Al at 1.78, Al at 1.90, Al at 1.91 Å"}], "trapped_pairs": [{"what": "a pair of holes", "mainly_on": [{"atom": "O59", "share": 0.51, "from_the_added_atom_angstrom": 5.5, "bonds": "Al at 1.82, Al at 1.85, Al at 2.27 Å"}, {"atom": "O81", "share": 0.36, "from_the_added_atom_angstrom": 5.3, "bonds": "Al at 1.78, Al at 1.90, Al at 1.91 Å"}]}], "other_minima": [{"uncorrected_energy_over_this_in_hse06_ev": 0.33, "unpaired_electrons": 2}, {"uncorrected_energy_over_this_in_hse06_ev": 0.94, "unpaired_electrons": 0, "carriers": "on or beside the defect"}, {"uncorrected_energy_over_this_in_hse06_ev": 1.13, "unpaired_electrons": 0, "carriers": "on or beside the defect"}], "unpaired_electrons_tried_in_either_method": [0, 2], "starts": {"HSE06": 4, "r²SCAN": 15}, "largest_force_ev_per_angstrom": 0.018, "relaxed_positions_of_atoms_that_moved_over_0.15_angstrom": {"Al1": [9.93, 7.72, 7.15], "Al6": [1.6, 2.68, 6.61], "Al16": [1.97, 2.66, 1.43], "Al18": [0.53, 10.23, 8.39], "Al27": [8.16, 0.21, 6.41], "Al35": [8.25, 10.04, 9.48], "O49": [10.41, 3.37, 5.26], "O65": [3.04, 3.35, 10.9], "O71": [3.31, 3.69, 2.36], "O81": [9.49, 9.58, 7.25], "O101": [1.31, 0.91, 6.97]}}, {"charge": "+2", "unpaired_electrons": 3, "carriers": "some trapped elsewhere in the film", "lowest_of_the_charges_tried_at_fermi_levels": "below 0.16 eV", "formation_energy_in_r2scan_ev": 2.85, "correction_included_in_hse06_ev": 1.05, "bonds_of_the_added_Cr": "O at 1.80, O at 1.81, O at 1.82, O at 1.84, O at 2.17 Å", "atoms_with_most_spin": [{"atom": "Cr110", "spin": 1.93}, {"atom": "O65", "spin": 0.82, "from_the_added_atom_angstrom": 3.7, "bonds": "Al at 1.82, Al at 1.85 Å"}, {"atom": "O71", "spin": 0.15, "from_the_added_atom_angstrom": 4.8, "bonds": "Al at 1.76, Al at 1.80, Al at 1.94 Å"}], "other_minima": [{"uncorrected_energy_over_this_in_hse06_ev": 0.53, "unpaired_electrons": 1, "carriers": "on or beside the defect"}, {"uncorrected_energy_over_this_in_hse06_ev": 0.65, "unpaired_electrons": 1, "carriers": "on or beside the defect"}], "unpaired_electrons_tried_in_either_method": [1, 3], "starts": {"HSE06": 5, "r²SCAN": 17}, "largest_force_ev_per_angstrom": 0.01, "relaxed_positions_of_atoms_that_moved_over_0.15_angstrom": {"Al16": [1.97, 2.66, 1.43], "O65": [3.03, 3.35, 10.9], "O71": [3.32, 3.69, 2.34]}}, {"charge": "+1", "unpaired_electrons": 2, "carriers": "on or beside the defect", "lowest_of_the_charges_tried_at_fermi_levels": "above 0.16 eV and below 1.12 eV", "formation_energy_in_r2scan_ev": 2.1, "correction_included_in_hse06_ev": 0.32, "bonds_of_the_added_Cr": "O at 1.80, O at 1.81, O at 1.81, O at 1.84, O at 2.18 Å", "atoms_with_most_spin": [{"atom": "Cr110", "spin": 1.93}], "unpaired_electrons_tried_in_either_method": [0, 2, 4], "starts": {"HSE06": 2, "r²SCAN": 13}, "largest_force_ev_per_angstrom": 0.025}, {"charge": "0", "unpaired_electrons": 3, "carriers": "on or beside the defect", "lowest_of_the_charges_tried_at_fermi_levels": "above 1.12 eV and below 3.87 eV", "formation_energy_in_r2scan_ev": 2.79, "bonds_of_the_added_Cr": "O at 1.92, O at 1.92, O at 1.94, O at 1.95, O at 2.09 Å", "atoms_with_most_spin": [{"atom": "Cr110", "spin": 2.81}], "unpaired_electrons_tried_in_either_method": [1, 3], "starts": {"HSE06": 1, "r²SCAN": 9}, "largest_force_ev_per_angstrom": 0.036, "relaxed_positions_of_atoms_that_moved_over_0.15_angstrom": {"O106": [4.56, 0.45, 0.51], "Cr110": [2.84, 9.86, 0.38]}}, {"charge": "−1", "unpaired_electrons": 4, "carriers": "on or beside the defect", "lowest_of_the_charges_tried_at_fermi_levels": "above 3.87 eV", "formation_energy_in_r2scan_ev": 6.12, "correction_included_in_hse06_ev": 0.14, "bonds_of_the_added_Cr": "O at 1.97, O at 2.00, O at 2.06, O at 2.16, O at 2.22 Å", "atoms_with_most_spin": [{"atom": "Cr110", "spin": 3.67}], "unpaired_electrons_tried_in_either_method": [0, 2, 4], "starts": {"HSE06": 1, "r²SCAN": 12}, "largest_force_ev_per_angstrom": 0.038, "relaxed_positions_of_atoms_that_moved_over_0.15_angstrom": {"O60": [3.34, 8.23, 10.25], "O88": [0.98, 9.77, 1.03], "O106": [4.66, 0.57, 0.6], "Cr110": [2.82, 9.98, 0.38]}}]}